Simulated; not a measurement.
{"material": "amorphous B₇₉H₂₁ at 2.134 g/cm³", "family": "covalent amorphous films", "design": {"base": "B", "second": "H", "second_percent": 21, "third": null, "third_percent": 0, "fourth": null, "fourth_percent": 0, "packing": 97}, "nominal_atomic_percent": {"B": 79.0, "H": 21.0}, "method": "One cell of this glass, which learned potentials quenched from the melt and DFT then relaxed. One cell's values scatter about the glass's. Springs hindered gas molecules from forming while it was hot, and where there is Si they also hinder any O from bonding to C or H. The density is an input. So fast a quench leaves far more dangling bonds than a real film has, and the composition may really crystallise or unmix. VASP then calculated the cells in r²SCAN+rVV10 at one k-point, without spin. A cell counts as relaxed if no force is over 0.15 eV/Å. A learned potential proposes how the ions follow a strain or a field, and directions in which it slides are pinned. That can leave one cell's modulus a fifth too high. The moduli are Voigt's averages, an upper bound. Neighbours are counted within 0.4 Å of the sum of their covalent radii but not across four-membered rings, and their means are over the atoms other than hydrogen. The mean bond length averages each kind of bond's median, and leaves out bonds to hydrogen. The formation energy is from the elements' crystals and molecules, whose runs had their own cutoff and k-meshes, with no correction. The electrons' responses are plain r²SCAN's. The spectrum is of independent electrons on a finer mesh, with the empty bands raised by HSE06's shift. The index is at 633 nm, from ε∞ in a finite field, with that spectrum's dispersion. A defect's absorption can pull a cell's index below √ε∞.", "check_against_measurements": {"summary": "Against measurements on deposited films, at their measured densities, this method's mean error, and its root-mean-square error in a change, were: Young's modulus 15% high and 31% (9 cases, and 4 with no value); index 31% high and 76% (10 cases, and 7 with no value); dielectric constant κ 4% low and 23% (13 cases, and 1 with no value). Over amorphous materials of all sorts, they were 1% high and 2% for 50 bond lengths, and 1% high and 13% for 53 coordination numbers. The index did no better than predicting no change. No formation energy or thermal conductivity was compared.", "properties": {"Young's modulus": {"bar": "missed, with an error in a change of 31%, against a bar of 22% and 143% for predicting no change", "least_change_taken_as_resolved": "37%"}, "dielectric constant κ": {"bar": "missed, with an error in a change of 23%, against a bar of 15% and 40% for predicting no change", "least_change_taken_as_resolved": "27%"}, "mean bond length": {"bar": "missed, with an error in a change of 2.7% among films, against a bar of 2% and 22% for predicting no change", "least_change_taken_as_resolved": "4%"}, "mean coordination number": {"bar": "missed, with an error in a change of 13% (15% among films), against a bar of 10% and 69% for predicting no change", "least_change_taken_as_resolved": "17%"}}, "failed": {"refractive index": "an error in a change of 76%, against a bar of 3.5% and 18% for predicting no change"}}, "caution": "Some of these results are doubtful; see the notes after them.", "atoms_in_the_cell": {"B": 93, "H": 25}, "density_g_per_cm3": 2.134, "mean_coordination": 6.065, "mean_bond_length_angstrom": 1.762, "formation_energy_ev_per_atom": 0.076, "pressure_gpa": 7.688, "hse06_gap_between_levels_at_gamma_ev": 0.785, "failures": ["It gave no response to a field. The electrons didn't reach self-consistency.", "It gave no elastic constants. The learned potential, which proposes the ions' moves, kept sliding into other minima."], "structure_from_the_learned_potential": {"cubic_cell_side_angstrom": 9.29, "positions_angstrom": {"B": [[2.357, 5.535, 2.861], [3.988, 6.468, 6.87], [3.857, 4.695, 2.272], [3.824, 1.053, 2.923], [5.294, 0.118, 3.117], [5.448, 4.968, 8.993], [0.641, 8.053, 6.041], [6.995, 1.716, 6.893], [6.132, 0.295, 4.563], [6.122, 0.091, 1.356], [7.003, 5.226, 0.494], [8.633, 1.536, 2.149], [2.331, 8.421, 1.4], [0.668, 6.518, 6.904], [8.413, 8.738, 6.005], [0.687, 6.606, 5.107], [0.848, 4.681, 0.472], [5.292, 7.87, 0.49], [3.063, 2.923, 4.282], [2.314, 0.63, 2.209], [7.843, 0.256, 7.447], [0.842, 7.581, 1.372], [7.006, 6.679, 4.559], [5.297, 1.529, 0.489], [5.537, 5.822, 4.477], [0.852, 1.028, 8.975], [3.215, 7.89, 4.463], [8.395, 1.143, 6.015], [1.502, 7.864, 7.573], [3.218, 6.061, 1.386], [6.994, 8.22, 5.154], [2.229, 2.972, 5.758], [6.082, 6.55, 8.968], [2.333, 3.808, 2.835], [3.831, 1.023, 8.979], [0.933, 8.549, 2.989], [4.776, 5.239, 5.915], [6.966, 6.631, 7.397], [3.213, 7.821, 7.559], [2.37, 8.686, 6.021], [1.49, 6.046, 1.364], [8.568, 5.883, 4.395], [8.638, 4.994, 9.056], [6.982, 8.193, 6.832], [7.008, 1.734, 5.137], [8.68, 7.877, 0.465], [7.867, 6.55, 3.005], [4.087, 8.011, 6.019], [6.112, 6.588, 2.975], [3.108, 5.33, 5.905], [8.653, 0.108, 3.093], [3.747, 4.693, 0.513], [3.749, 8.513, 9.033], [2.322, 6.179, 7.585], [9.091, 4.202, 4.276], [0.958, 8.525, 9.05], [6.564, 5.444, 5.989], [5.41, 4.988, 2.906], [2.348, 6.235, 4.416], [7.005, 5.262, 2.142], [3.741, 8.546, 2.99], [8.506, 5.804, 7.512], [1.506, 7.909, 4.467], [1.467, 3.321, 1.356], [0.801, 1.061, 2.909], [3.762, 1.804, 1.317], [3.789, 3.76, 5.703], [8.685, 0.067, 8.898], [8.672, 7.891, 2.229], [0.687, 3.81, 5.726], [7.849, 0.287, 4.562], [0.904, 1.802, 1.313], [8.672, 1.524, 0.46], [2.318, 3.832, 9.229], [5.474, 5.75, 7.462], [1.521, 5.344, 5.984], [3.834, 7.592, 1.377], [8.611, 4.972, 2.936], [5.574, 8.748, 6.001], [9.127, 5.329, 5.876], [5.301, 0.075, 8.91], [2.335, 0.589, 0.483], [7.839, 0.082, 1.348], [4.02, 6.548, 5.075], [3.172, 3.308, 1.371], [5.294, 1.542, 2.183], [6.136, 0.265, 7.446], [5.6, 1.156, 6.007], [1.348, 3.03, 4.274], [0.868, 4.692, 2.243], [7.866, 6.554, 8.958], [2.333, 5.513, 9.158], [5.288, 7.91, 2.247]], "H": [[4.821, 3.98, 0.178], [4.455, 3.157, 6.468], [6.5, 4.172, 2.684], [3.587, 1.741, 4.045], [2.401, 0.573, 6.038], [5.639, 4.385, 7.874], [0.878, 1.833, 3.993], [7.588, 4.149, 0.013], [7.032, 2.754, 4.51], [8.066, 2.413, 9.277], [5.928, 2.419, 0.034], [3.588, 1.619, 7.987], [8.528, 4.514, 7.792], [5.879, 2.442, 2.665], [7.013, 2.722, 7.521], [2.366, 3.182, 8.254], [1.094, 1.627, 7.988], [0.066, 3.192, 6.524], [5.65, 4.525, 4.107], [8.044, 2.461, 2.587], [6.966, 4.335, 5.96], [0.217, 1.494, 6.054], [4.49, 1.515, 6.04], [2.199, 2.137, 6.576], [4.209, 3.593, 4.462]]}}, "structure_relaxed_by_dft": {"cubic_cell_side_angstrom": 9.29, "positions_angstrom": {"B": [[2.382, 5.529, 2.86], [3.999, 6.506, 6.847], [3.863, 4.677, 2.281], [3.805, 0.99, 2.904], [5.296, 0.106, 3.13], [5.473, 4.945, 8.98], [0.63, 8.055, 6.046], [6.981, 1.77, 6.891], [6.124, 0.332, 4.561], [6.133, 0.067, 1.355], [6.999, 5.171, 0.493], [8.634, 1.52, 2.116], [2.343, 8.375, 1.321], [0.651, 6.529, 6.876], [8.424, 8.776, 6.011], [0.659, 6.632, 5.134], [0.842, 4.657, 0.496], [5.312, 7.868, 0.475], [3.083, 2.919, 4.331], [2.316, 0.563, 2.217], [7.851, 0.315, 7.445], [0.838, 7.567, 1.369], [7.025, 6.714, 4.523], [5.315, 1.52, 0.522], [5.578, 5.803, 4.481], [0.874, 1.014, 8.978], [3.193, 7.893, 4.458], [8.403, 1.196, 6.013], [1.507, 7.853, 7.573], [3.232, 6.051, 1.37], [7.011, 8.219, 5.145], [2.195, 3.123, 5.823], [6.053, 6.545, 8.96], [2.379, 3.786, 2.848], [3.828, 1.002, 8.99], [0.889, 8.504, 2.992], [4.796, 5.275, 5.944], [6.953, 6.694, 7.439], [3.208, 7.816, 7.579], [2.359, 8.714, 6.038], [1.495, 6.054, 1.387], [8.551, 5.837, 4.365], [8.619, 4.942, 9.046], [6.984, 8.222, 6.843], [7.005, 1.772, 5.118], [8.657, 7.873, 0.466], [7.865, 6.579, 2.981], [4.092, 8.024, 6.006], [6.105, 6.566, 2.983], [3.099, 5.349, 5.868], [8.648, 0.127, 3.09], [3.745, 4.646, 0.518], [3.773, 8.495, 9.038], [2.34, 6.192, 7.606], [9.204, 4.169, 4.044], [0.941, 8.499, 9.046], [6.758, 5.492, 6.0], [5.415, 4.949, 2.93], [2.363, 6.26, 4.386], [6.996, 5.218, 2.136], [3.775, 8.502, 2.999], [8.434, 5.779, 7.505], [1.503, 7.866, 4.446], [1.474, 3.287, 1.376], [0.812, 0.975, 2.854], [3.768, 1.782, 1.319], [3.847, 3.762, 5.778], [8.681, 0.065, 8.863], [8.661, 7.887, 2.231], [0.607, 3.852, 5.626], [7.866, 0.324, 4.559], [0.904, 1.781, 1.303], [8.68, 1.539, 0.432], [2.309, 3.804, 9.246], [5.499, 5.753, 7.475], [1.54, 5.285, 6.042], [3.846, 7.573, 1.364], [8.561, 5.0, 2.904], [5.561, 8.775, 5.996], [9.146, 5.362, 5.893], [5.314, 0.097, 8.909], [2.341, 0.596, 0.486], [7.825, 0.054, 1.343], [4.036, 6.568, 5.101], [3.19, 3.277, 1.379], [5.278, 1.553, 2.206], [6.119, 0.3, 7.448], [5.583, 1.2, 5.993], [1.367, 3.03, 4.257], [0.92, 4.657, 2.305], [7.882, 6.549, 8.965], [2.328, 5.507, 9.172], [5.311, 7.891, 2.251]], "H": [[4.827, 3.952, 0.107], [4.321, 3.186, 6.693], [6.426, 4.131, 2.656], [3.459, 1.692, 4.108], [2.382, 0.603, 6.049], [5.666, 4.398, 7.841], [0.968, 1.828, 4.03], [7.61, 4.099, 0.031], [7.029, 2.812, 4.505], [8.109, 2.442, 9.23], [5.949, 2.408, 0.06], [3.586, 1.587, 7.985], [8.524, 4.491, 7.78], [5.793, 2.477, 2.726], [6.97, 2.806, 7.489], [2.343, 3.152, 8.276], [1.112, 1.605, 7.982], [9.172, 3.221, 6.32], [5.604, 4.51, 4.15], [8.044, 2.44, 2.576], [7.014, 4.326, 5.967], [0.208, 1.611, 6.037], [4.491, 1.625, 5.971], [2.095, 2.292, 6.647], [4.323, 3.411, 4.595]]}}, "notes_on_the_results": {"known_limit": "A later test found that the cells of amorphous B₇₉H₂₁ at 2.134 g/cm³ (a packing of 97) have partly unmixed. On average, B is 98% of the atoms in a cell's richer half and 60% in the other, where a random mix would give about 85% and 73%. The means over the cells may therefore depend on their size, and needn't be a uniform film's. "}, "run_times": ["melt and quenches on learned NEPs in LAMMPS, and an anneal on PET-MAD-S 1.6, 6 runs (116 to 118 atoms): 4,624 to 6,847 s each on 4 vCPUs (AMD EPYC, Intel Xeon).", "r²SCAN+rVV10 relaxation in VASP, 6 runs (116 to 118 atoms): 269 to 852 s each on 16 vCPUs (AMD EPYC, Intel Xeon).", "r²SCAN response to a field in VASP, with no result: 1,849 s on 16 vCPUs (AMD EPYC).", "r²SCAN+rVV10 elastic constants in VASP, with no result, 2 runs: 360 to 1,024 s each on 16 vCPUs (AMD EPYC, Intel Xeon).", "HSE06 levels in VASP, 4 runs (116 to 118 atoms): 44 to 57 s each on 16 vCPUs (AMD EPYC, Intel Xeon).", "r²SCAN optical spectrum in VASP, 4 runs (116 to 118 atoms): 133 to 246 s each on 16 vCPUs (AMD EPYC).", "r²SCAN response to a field in VASP, 3 runs (116 to 118 atoms): 540 to 994 s each on 16 vCPUs (AMD EPYC).", "r²SCAN+rVV10 force constants in VASP, 3 runs (116 to 118 atoms): 345 to 720 s each on 16 vCPUs (AMD EPYC, Intel Xeon).", "r²SCAN+rVV10 elastic constants in VASP, 4 runs (116 to 118 atoms): 666 to 948 s each on 16 vCPUs (AMD EPYC)."]}